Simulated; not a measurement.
{"material": "amorphous In₃₈Zn₃₇Al₂₅ oxide", "family": "amorphous oxide semiconductors", "design": {"base": "In", "second": "Al", "second_percent": 25, "third": "Zn", "third_percent": 37, "fourth": null, "fourth_percent": 0}, "nominal_atomic_percent": {"Al": 10.8, "In": 16.41, "O": 56.8, "Zn": 15.98}, "method": "One cell of this glass, which learned potentials quenched from the melt and DFT then relaxed. One cell's values scatter about the glass's. Springs kept the hot anions from pairing. So fast a quench leaves more disorder than a real glass has, and the composition may really crystallise or unmix. VASP then calculated the cells in r²SCAN+rVV10 at one k-point, without spin. A cell counts as relaxed if no force is over 0.15 eV/Å. A learned potential proposes how the ions follow a strain or a field, and directions in which it slides are pinned. That can leave one cell's modulus a fifth too high. The moduli are Voigt's averages, an upper bound. Neighbours are counted within 1.32 times the cation's usual distance to its three nearest anions, and their means are over the cations. The mean bond length averages each kind of bond's median. The formation energy is from the elements' crystals and molecules, whose runs had their own cutoff and k-meshes, with no correction. The electrons' responses are plain r²SCAN's. The spectrum is of independent electrons on a finer mesh, with the empty bands raised by HSE06's shift. Tauc's line is fitted where α is 30,000 to 200,000 per cm, and no gap is given where it ends well below the cells' lowest transitions. The index is at 633 nm, from ε∞ in a finite field, with that spectrum's dispersion.", "check_against_measurements": {"summary": "Against measurements on dense films and bulk glasses of oxides and oxynitrides, this method's mean error, and its root-mean-square error in a change, were: density 1% low and 5% (45 cases); Young's modulus 18% low and 21% (29 cases); index 1% high and 3% (34 cases); dielectric constant κ 3% low and 37% (76 cases); Tauc gap 13% low and 23% (31 cases, and 1 with no value). Over amorphous materials of all sorts, they were 1% high and 2% for 50 bond lengths, and 1% high and 13% for 53 coordination numbers. No formation energy or thermal conductivity was compared.", "properties": {"density": {"bar": "met", "least_change_taken_as_resolved": "12%"}, "Young's modulus": {"bar": "missed, with an error in a change of 21% (23% among films), against a bar of 11% and 64% for predicting no change", "least_change_taken_as_resolved": "26%"}, "refractive index": {"bar": "missed, with an error in a change of 4.1% among films, against a bar of 3.5% and 19% for predicting no change", "least_change_taken_as_resolved": "7%"}, "dielectric constant κ": {"bar": "missed, with an error in a change of 37% (45% among films), against a bar of 15% and 90% for predicting no change", "least_change_taken_as_resolved": "57%"}, "mean bond length": {"bar": "missed, with an error in a change of 2.7% among films, against a bar of 2% and 22% for predicting no change", "least_change_taken_as_resolved": "4%"}, "mean coordination number": {"bar": "missed, with an error in a change of 13% (15% among films), against a bar of 10% and 69% for predicting no change", "least_change_taken_as_resolved": "17%"}}}, "atoms_in_the_cell": {"Al": 11, "In": 15, "O": 55, "Zn": 16}, "density_g_per_cm3": 5.091, "mean_coordination": 4.381, "mean_bond_length_angstrom": 1.984, "formation_energy_ev_per_atom": -2.071, "failures": ["It gave no elastic constants. They came out unstable, which this method's noise can cause."], "structure_from_the_learned_potential": {"cubic_cell_side_angstrom": 10.91, "positions_angstrom": {"Al": [[5.784, 6.363, 0.296], [3.7, 6.513, 6.578], [0.178, 0.955, 3.354], [3.905, 1.562, 9.083], [3.875, 8.399, 1.962], [0.425, 10.14, 9.196], [9.464, 0.895, 7.164], [3.626, 5.938, 3.619], [4.751, 1.132, 6.122], [2.345, 3.25, 2.515], [4.728, 9.44, 10.485]], "In": [[9.033, 6.166, 5.104], [0.87, 2.382, 8.67], [5.215, 3.094, 0.767], [10.837, 4.872, 0.002], [3.65, 9.419, 7.584], [5.87, 8.308, 4.615], [9.081, 8.517, 6.949], [7.636, 3.167, 5.936], [8.25, 2.731, 9.542], [2.192, 0.472, 0.789], [8.354, 2.806, 2.297], [6.635, 10.576, 8.6], [0.309, 3.054, 5.507], [8.874, 6.689, 1.471], [8.233, 10.751, 4.293]], "O": [[8.129, 1.884, 4.225], [9.24, 6.411, 7.173], [9.56, 4.566, 1.749], [0.112, 0.53, 7.974], [0.037, 5.126, 5.006], [3.533, 4.175, 3.424], [1.641, 0.112, 2.778], [7.5, 8.635, 8.436], [4.572, 5.101, 0.436], [3.436, 9.699, 0.801], [3.01, 6.889, 2.237], [8.257, 0.954, 8.518], [4.414, 5.096, 7.317], [10.057, 6.845, 3.168], [7.891, 4.63, 4.472], [10.187, 8.923, 8.746], [7.348, 2.634, 0.425], [6.179, 3.317, 2.629], [5.66, 2.681, 5.907], [7.946, 7.985, 5.141], [6.427, 6.1, 9.541], [4.137, 1.167, 4.493], [6.98, 6.04, 1.531], [4.446, 8.263, 9.185], [9.522, 2.609, 6.734], [1.5, 3.549, 7.116], [7.472, 4.01, 8.074], [8.788, 8.805, 0.897], [6.383, 10.129, 10.684], [1.433, 4.484, 1.59], [2.796, 6.225, 5.102], [3.35, 2.195, 1.502], [5.247, 7.99, 0.842], [2.281, 7.118, 7.398], [4.473, 10.843, 9.265], [2.722, 10.146, 5.932], [9.304, 6.322, 10.32], [4.169, 9.01, 3.547], [5.292, 6.388, 3.933], [5.052, 2.783, 9.597], [2.344, 1.676, 9.887], [1.451, 6.128, 10.309], [0.971, 2.701, 3.515], [6.813, 9.735, 3.266], [1.972, 9.438, 8.923], [0.054, 8.426, 5.711], [8.742, 10.499, 6.278], [4.96, 7.775, 6.525], [9.939, 1.438, 2.002], [0.34, 10.705, 10.851], [10.015, 10.21, 3.263], [0.067, 0.915, 5.177], [5.563, 10.619, 6.773], [3.632, 1.753, 7.369], [10.273, 3.289, 9.726]], "Zn": [[2.772, 5.708, 0.695], [10.485, 8.532, 3.854], [1.047, 6.676, 5.947], [9.87, 10.49, 1.255], [6.954, 9.435, 1.421], [5.935, 7.487, 8.24], [0.117, 4.969, 3.042], [8.827, 8.336, 9.928], [1.749, 7.549, 9.158], [4.936, 2.788, 3.975], [5.61, 4.429, 8.674], [3.116, 10.553, 4.018], [6.508, 5.16, 3.198], [8.312, 5.73, 8.693], [3.407, 3.598, 6.913], [0.873, 10.259, 5.998]]}}, "structure_relaxed_by_dft": {"cubic_cell_side_angstrom": 10.877, "positions_angstrom": {"Al": [[5.783, 6.344, 0.302], [3.689, 6.491, 6.565], [0.168, 0.954, 3.335], [3.889, 1.544, 9.049], [3.862, 8.374, 1.962], [0.415, 10.122, 9.175], [9.432, 0.903, 7.136], [3.6, 5.926, 3.613], [4.713, 1.104, 6.089], [2.347, 3.229, 2.5], [4.715, 9.407, 10.452]], "In": [[9.016, 6.149, 5.067], [0.894, 2.391, 8.6], [5.207, 3.07, 0.76], [10.81, 4.84, 10.875], [3.605, 9.35, 7.562], [5.848, 8.306, 4.624], [9.06, 8.485, 6.932], [7.587, 3.163, 5.939], [8.235, 2.72, 9.516], [2.176, 0.466, 0.77], [8.314, 2.824, 2.316], [6.61, 10.537, 8.558], [0.302, 3.057, 5.477], [8.866, 6.663, 1.468], [8.206, 10.719, 4.282]], "O": [[8.061, 1.881, 4.237], [9.239, 6.381, 7.137], [9.544, 4.551, 1.752], [0.115, 0.526, 7.933], [0.042, 5.113, 4.987], [3.517, 4.166, 3.416], [1.614, 0.096, 2.751], [7.484, 8.604, 8.407], [4.577, 5.075, 0.423], [3.431, 9.672, 0.803], [2.99, 6.867, 2.226], [8.226, 0.955, 8.481], [4.402, 5.089, 7.315], [10.049, 6.835, 3.155], [7.872, 4.604, 4.455], [10.173, 8.882, 8.719], [7.337, 2.652, 0.428], [6.154, 3.314, 2.62], [5.597, 2.687, 5.905], [7.917, 7.954, 5.13], [6.44, 6.082, 9.526], [4.102, 1.165, 4.462], [6.969, 6.027, 1.542], [4.43, 8.216, 9.172], [9.493, 2.617, 6.716], [1.532, 3.55, 7.051], [7.445, 3.991, 8.043], [8.757, 8.766, 0.9], [6.372, 10.099, 10.644], [1.444, 4.462, 1.564], [2.772, 6.195, 5.1], [3.355, 2.171, 1.497], [5.24, 7.968, 0.85], [2.299, 7.173, 7.384], [4.46, 10.794, 9.228], [2.706, 10.14, 5.926], [9.293, 6.292, 10.286], [4.142, 8.976, 3.552], [5.261, 6.385, 3.942], [5.041, 2.758, 9.559], [2.332, 1.677, 9.854], [1.454, 6.085, 10.245], [0.968, 2.69, 3.489], [6.782, 9.701, 3.262], [1.975, 9.442, 8.94], [0.06, 8.409, 5.709], [8.723, 10.462, 6.262], [4.947, 7.752, 6.51], [9.876, 1.448, 2.013], [0.312, 10.687, 10.823], [9.976, 10.185, 3.253], [0.055, 0.929, 5.154], [5.565, 10.573, 6.714], [3.6, 1.712, 7.34], [10.258, 3.264, 9.679]], "Zn": [[2.778, 5.684, 0.669], [10.474, 8.519, 3.851], [1.039, 6.665, 5.954], [9.81, 10.458, 1.256], [6.919, 9.383, 1.421], [5.922, 7.448, 8.216], [0.15, 4.96, 3.03], [8.798, 8.299, 9.897], [1.723, 7.551, 9.156], [4.916, 2.781, 3.959], [5.589, 4.427, 8.678], [3.073, 10.516, 3.996], [6.467, 5.155, 3.207], [8.316, 5.694, 8.656], [3.456, 3.56, 6.834], [0.853, 10.256, 6.009]]}}, "run_times": ["melt and quench on the learned potential PET-MAD-S 1.6 (with VASP's single points, to correct its pressure), 6 runs (97 to 104 atoms): 1,626 to 4,193 s each on 16 vCPUs (AMD EPYC, Intel Xeon).", "r²SCAN+rVV10 relaxation in VASP, 6 runs (97 to 104 atoms): 877 to 5,707 s each on 16 vCPUs (AMD EPYC, Intel Xeon).", "r²SCAN response to a field in VASP, 4 runs (102 to 104 atoms): 2,342 to 3,354 s each on 16 vCPUs (AMD EPYC).", "r²SCAN+rVV10 force constants in VASP, 4 runs (102 to 104 atoms): 1,301 to 1,689 s each on 16 vCPUs (AMD EPYC, Intel Xeon).", "r²SCAN+rVV10 elastic constants in VASP, 5 runs (102 to 104 atoms): 2,729 to 5,075 s each on 16 vCPUs (AMD EPYC).", "HSE06 levels in VASP, 4 runs (102 to 104 atoms): 277 to 654 s each on 16 vCPUs (AMD EPYC).", "r²SCAN optical spectrum in VASP, 4 runs (102 to 104 atoms): 1,483 to 2,506 s each on 16 vCPUs (AMD EPYC).", "r²SCAN+rVV10 elastic constants in VASP, with no result: 2,570 s on 16 vCPUs (AMD EPYC)."]}